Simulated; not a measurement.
{"formula": "InGeNbO6", "space_group": "P4_2nm", "property": "relaxed structure and formation energy", "method": {"name": "r²SCAN", "program": "dft", "known_error": "On oxides and halides in our tests, it missed measured formation enthalpies by 0.07 eV per atom and volumes by 1% on average. Its competing phases and elements may have used any of our builds. Put on one zero, their energies agreed within 0.13 meV per atom in nine of ten, but about one magnetic run in fifty ended in another state."}, "notes": ["A learned potential took the relaxation's first steps, and DFT finished it. No distortion of lower symmetry was looked for, except any that an order of spins or orbitals brings, so the crystal may be unstable against one.", "The hull is built from a list of measured and predicted phases of these elements, in the same method. Most of those were relaxed by a learned potential and then loosely by DFT, which in a few left the potential's cell as it was.", "In our tests the cohesive energies of 22 transition metals missed by 0.4 eV per atom on average, and a compound carries its elements' errors in proportion.", "A label such as O1 counts that element's sites, in the structure's order.", "Our list of phases has no other structure of this formula, so none was compared.", "The gap in r²SCAN is typically 20 to 30% too narrow, by our tests."], "values": {"formation_energy_eV_per_atom": -2.212, "energy_above_hull_meV_per_atom": 67, "cohesive_energy_eV_per_atom": 5.52, "band_gap_eV": 2.61, "gap_is_direct": true, "least_direct_gap_eV": 2.61, "density_g_per_cm3": 6.18, "volume_Å3_per_atom": 11.24, "magnetic_order": "none", "dimensions_of_bonding": 3, "is_polar": true, "nearest_neighbours_Å": {"Ge–O": 1.9, "Nb–O": 1.95, "In–O": 2.13}, "neighbours": {"In": "6 O (2 at 2.13, 2 at 2.14 and 2 at 2.20 Å) [InO₆ octahedron, angles 76 to 102°]", "Ge": "6 O (4 at 1.90 and 2 at 1.91 Å) [GeO₆ octahedron, angles 78 to 97°]", "Nb": "6 O (2 at 1.95, 2 at 2.00 and 2 at 2.03 Å) [NbO₆ octahedron, angles 72 to 98°]", "O1": "1 Ge at 1.90 Å, 1 Nb at 2.03 Å and 1 In at 2.13 Å", "O2": "1 Ge at 1.90 Å, 1 Nb at 2.00 Å and 1 In at 2.14 Å", "O3": "1 Ge at 1.91 Å, 1 Nb at 1.95 Å (Ge–O–Nb 140°) and 1 In at 2.20 Å"}, "shortest_distances_of_other_pairs_Å": {"In–Nb": 3.04, "In–Ge": 3.05, "Ge–Nb": 3.12}, "lowest_mixture_of_other_formulas": [{"formula": "InNbO4", "space_group": "P2/c", "share_of_atoms": 0.667, "formation_energy_eV_per_atom": -2.51, "structure_is_from": "the Materials Project"}, {"formula": "GeO2", "space_group": "P4_2/mnm", "share_of_atoms": 0.333, "formation_energy_eV_per_atom": -1.818, "structure_is_from": "the Materials Project"}], "energy_above_that_mixture_meV_per_atom": 67}, "structure": {"cell": {"a": 4.687, "c": 9.209}, "sites": [["In", "2a", 0, 0, 0], ["Ge", "2a", 0, 0, 0.3312], ["Nb", "2a", 0, 0, 0.6699], ["O", "4c", 0.1794, 0.1794, 0.4915], ["O", "4c", 0.1988, 0.1988, 0.1831], ["O", "4c", 0.2131, 0.2131, 0.8165]], "relaxed_in": "r²SCAN", "before_relaxation": {"source": "a calculated one from the Alexandria database", "space_group": "P4_2nm", "cell": {"a": 4.761, "c": 9.331}, "sites": [["In", "2a", 0, 0, 0], ["Ge", "2a", 0, 0, 0.3307], ["Nb", "2a", 0, 0, 0.6702], ["O", "4c", 0.1789, 0.1789, 0.4911], ["O", "4c", 0.1978, 0.1978, 0.1824], ["O", "4c", 0.2128, 0.2128, 0.816]]}}, "notes_on_the_results": {"notes": ["Through its 6 O, In shares edges with 1 Ge and 1 Nb, and corners with 4 Ge and 4 Nb. Through its 6 O, Ge shares edges with 1 In and 1 Nb, and corners with 4 In and 4 Nb. Through its 6 O, Nb shares edges with 1 In and 1 Ge, and corners with 4 In and 4 Ge.", "The formation energy is relative to tetragonal In, diamond Ge, bcc Nb and O₂ molecules.", "No moments survive from a start with parallel spins.", "The band gap is direct, at Γ."]}, "run_times": {"relaxation_and_ground_state": ["The learned potential PET-MAD, first guess at the structure, which DFT may not use (18 atoms): 19 s on 4 vCPUs (AMD EPYC).", "r²SCAN single point, 2 runs (18 atoms): 16 s (75 k-points, spin-polarised) and 16 s (192 k-points) on 4 vCPUs (AMD EPYC).", "r²SCAN relaxation (18 atoms, 75 k-points, 5 steps): 14 s on 4 vCPUs (AMD EPYC).", "r²SCAN single point with band energies (18 atoms, 75 k-points, bands at 58 k-points): 9 s on 16 vCPUs (AMD EPYC).", "r²SCAN single point with band energies (18 atoms, 75 k-points, bands at 3 k-points): 9 s on 4 vCPUs (AMD EPYC).", "Together these used 7.3 vCPU-minutes."]}}